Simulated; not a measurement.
{"formula": "Ca4MnF10", "space_group": "R-3m", "property": "band gap", "method": {"name": "HSE06, without phonons or spin–orbit coupling", "program": "dft", "known_error": "We have no test on such salts of divalent manganese, and in our tests on ten ionic halides without moments, to which it gave 4 to 6 eV, HSE06 was 1.1 to 2.6 eV narrower than the measured band gap."}, "notes": ["Whether the gap is direct is judged in the zone of the magnetic cell, which is twice as large as the crystal's primitive cell and folds its bands.", "Excitations within a partly filled d shell can absorb light far below this gap.", "The remaining notes are on the crystal's structure and ground state.", "r²SCAN+U can choose the wrong magnetic order, or give one to a crystal that really has none."], "structure": {"cell": {"a": 3.817, "c": 46.475}, "sites": [["Ca", "6c", 0, 0, 0.2007], ["Ca", "6c", 0, 0, 0.3978], ["Mn", "3a", 0, 0, 0], ["F", "6c", 0, 0, 0.0472], ["F", "6c", 0, 0, 0.1498], ["F", "6c", 0, 0, 0.2517], ["F", "6c", 0, 0, 0.3479], ["F", "6c", 0, 0, 0.4488]], "relaxed_in": "r²SCAN+U (U = 1.7 eV on Mn)", "starting_structure": "a calculated one from the Alexandria database"}, "values": {"band_gap_eV": 6.45, "gap_type": "direct", "least_direct_gap_eV": 6.45, "sizes_of_the_largest_moments_within_atomic_spheres_μB": {"Mn": 4.37}}, "ground_state": {"method": "r²SCAN+U", "program": "dft", "energy_above_hull_meV_per_atom": 11, "band_gap_eV": 5.29, "magnetic_order": "antiferromagnetic"}, "run_times": {"this_property": ["HSE06 single point with band energies (30 atoms, 15 k-points, bands at 5 k-points, spin-polarised): 61 s on 16 vCPUs (AMD EPYC)."]}}